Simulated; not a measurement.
{"formula": "Co14NiIr", "space_group": "P4/mmm", "property": "electric field gradients and quadrupole couplings", "method": {"name": "r²SCAN", "program": "dft", "known_error": "In our tests on 74 crystals, none a known magnet or with a U, 83 quadrupole couplings lay typically 10% from the measured ones, but small ones can be far off, and in four salts with nearly degenerate d orbitals Fe's Mössbauer splittings were mostly 1.6 to 3 times too large."}, "notes": ["Spin–orbit coupling is left out, which can move the gradients at and beside Ir. In our tests it moved some heavy elements' by next to nothing, and Bi's in Bi₂Se₃ by over half.", "The gradients are those of the magnetic state, whose order, uneven filling of the orbitals or slight distortion can give a site a gradient or an asymmetry that the structure's symmetry forbids.", "The remaining notes are on the crystal's structure and ground state.", "r²SCAN puts the magnetic metals Cr, Fe and Co too low in energy beside many of their compounds, so one that has been made can seem unstable, most of all where that element is among its competing phases.", "The magnetic orders were compared without spin–orbit coupling, which is strong on Ir, and can change which is lowest.", "r²SCAN can give a metal moments that are too large, or that the real one lacks, and can choose the wrong order."], "caution": "Some of these results are doubtful; see the notes after them.", "values": {"sites": null}, "structure": {"cell": {"a": 5.011, "c": 7.089}, "sites": [["Co", "1a", 0, 0, 0], ["Co", "1c", 0.5, 0.5, 0], ["Co", "2e", 0, 0.5, 0.5], ["Co", "2f", 0, 0.5, 0], ["Co", "8r", 0.2464, 0.2464, 0.2447], ["Ni", "1b", 0, 0, 0.5], ["Ir", "1d", 0.5, 0.5, 0.5]], "relaxed_in": "r²SCAN", "starting_structure": "a calculated one from the Alexandria database"}, "ground_state": {"method": "r²SCAN", "program": "dft", "energy_above_hull_meV_per_atom": 16, "magnetic_order": "ferromagnetic"}, "notes_on_the_results": {"notes": ["The gradients are for atoms at rest. Vzz is the tensor's principal value of largest size, in 10²¹ V/m², and η its asymmetry. C_Q is the size of eQVzz/h, for ¹⁹¹Ir, which has spin 3/2 and Q = +816 mb (Stone, IAEA, INDC(NDS)-0833, 2021). A site's number counts its element's sites in the structure's order. None is given as a value, since a gradient at Ir didn't settle.", "The gradient at Ir didn't settle, since its Vzz of about +0.73 changes by 0.30 on a coarser mesh of k-points.", "Vzz at other sites: Co1 −0.20, Co2 +0.16, Co3 −2.85, Co4 −0.29, Co5 −1.45, Ni −1.41. Vzz at Co2 is unsure, since it changes much with the k-points.", "At another element's site that isn't called unsure, a coarser mesh of k-points may change the gradient by up to a quarter, or by 0.04 × 10²¹ V/m² where it is small."]}, "run_times": {"this_property": ["r²SCAN single point with electric field gradients, 2 runs (16 atoms, spin-polarised, 800 eV cutoff): 2.7 min (490 k-points) and 5.4 min (1,134 k-points) on 16 vCPUs (Intel Xeon)."]}}